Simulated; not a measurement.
{"formula": "Mn(AsF6)2", "space_group": "I-42d", "property": "magnetic ground state among collinear orders", "method": {"name": "r²SCAN+U (U = 1.7 eV on Mn)", "program": "dft", "known_error": "On oxides and halides with a U in our tests, it told rightly whether a magnet has a net moment or is an antiferromagnet in 158 of 184, missed measured ordered moments by 0.3 μB on average, and gave an order to 10 of 11 that really have none. Its competing phases and elements may have used one too. Put on one zero, their energies agreed within 0.13 meV per atom in nine of ten, but about one magnetic run in fifty ended in another state."}, "notes": ["The moments are spins alone, and a site's is that within a sphere whose radius is about 0.4 of its atom's shortest bond.", "In our tests on five chlorides and bromides, the gap in r²SCAN with a U was up to 1.5 eV too narrow. We have tested no fluoride, whose gap may be several eV too narrow."], "caution": "Some of these results are doubtful; see the notes after them.", "values": {"magnetic_order": "antiferromagnetic", "kind_of_order_is_decided_in_this_method": false, "net_moment_μB_per_formula_unit": 0.0, "site_moments_μB": {"Mn": [4.34, -4.34]}, "list_of_orders": [{"order": "the ground state's order (spins opposed in all of the Mn–Mn pairs at 5.36 Å and none at 7.50 Å)", "energy_meV_per_magnetic_atom": -0.1}, {"order": "spins opposed in 3/4 of the Mn–Mn pairs at 5.36 Å and half at 7.50 Å", "energy_meV_per_magnetic_atom": -0.1}, {"order": "spins opposed in half of the Mn–Mn pairs at 5.36 Å and none at 7.50 Å", "energy_meV_per_magnetic_atom": -0.1}, {"order": "spins opposed in half of the Mn–Mn pairs at 5.36 Å and all at 7.50 Å", "energy_meV_per_magnetic_atom": 0.0}, {"order": "parallel spins", "energy_meV_per_magnetic_atom": 0}]}, "structure": {"cell": {"a": 7.496, "c": 15.316}, "sites": [["Mn", "4a", 0, 0, 0], ["As", "8c", 0, 0, 0.2185], ["F", "16e", 0.0405, 0.1514, 0.8672], ["F", "16e", 0.0445, 0.1605, 0.7068], ["F", "16e", 0.0634, 0.2287, 0.2158]], "relaxed_in": "r²SCAN+U (U = 1.7 eV on Mn)", "starting_structure": "a measured one from the Crystallography Open Database"}, "ground_state": {"method": "r²SCAN+U", "program": "dft", "energy_above_hull_meV_per_atom": 0}, "notes_on_the_results": {"notes": ["By their coarse meshes of k-points, the list's energies can be several meV off.", "The lowest orders that were compared lie within 1 meV per magnetic atom of each other, so in this method the crystal would order only below about 10 K, if at all, unless other pairs of spins couple more strongly.", "The magnetic order is undecided, since the lowest states are too close to rank with confidence. One of them has a net moment of 5.0 μB per formula unit, and the values are for another. Spins are opposed in all of the Mn–Mn pairs at 5.36 Å and in none at 7.50 Å. The spins form alternating (001) layers, 3.8 Å apart.", "This is the lowest state found from six collinear starts. The list's distances and energies, per Mn, are from rougher runs with fewer k-points, on the structure relaxed from parallel spins. With the full k-points, and relaxed only where that promised a gain, this state lies 0.1 meV per Mn below parallel spins. Relaxing this order promised next to no gain, so its structure is the one to which the parallel start relaxed. The gap depends on the order: in r²SCAN+U and on the same k-points, another state, with a net moment of 5.0 μB per formula unit, has a gap that is 0.16 eV narrower. The list leaves out further states, from 0.0 up."]}}